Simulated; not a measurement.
{"material": "amorphous Ti₀.₇Y₀.₃O₁.₈₅ on GaN", "family": "amorphous insulators on GaN and silicon carbide", "design": {"channel": "GaN", "host": "Ti", "guest": "Y", "share": 0.3, "nitrogen": 0}, "what": "one periodic stack of amorphous Ti₀.₇Y₀.₃O₁.₈₅ and GaN(0001), with two interfaces", "formula": "Ga120Ti28Y12H18N120O83", "method": "Quenched from the melt with the learned potential PET-MAD, and partly relaxed in r²SCAN with the channel's inner planes held. The barriers use this stack's line-up, HSE06 edges for the channel, and dielectric-dependent PBE0 edges for the vibrating glass. The channel is two mirrored halves, whose backs are capped with hydrogen and face each other across a gap.", "check_against_measurements": {"summary": "Barriers for holes were compared with 18 photoemission values from three groups, mostly of simple oxides on GaN. A change of insulator within one group's values was 0.63 eV off, against 1.03 eV for predicting no change, but among the metal oxides alone it was hardly better than predicting no change. Barriers for electrons failed the same check (1.6 eV off, no better than no change), and oxynitrides, the interface's own dipole and the other properties are unchecked.", "properties": {"barrier for holes": {"bar": "missed, with an error in a change of 0.63 eV, where 0.5 was allowed and predicting no change gives 1.03", "least_change_taken_as_resolved": "0.65 eV"}}, "failed": {"barrier for electrons": "an error in a change of 1.63 eV, against a bar of 0.50 and 1.60 for predicting no change"}}, "known_limit": "Against 12 measured cases on GaN and SiC, ten of this method's conduction edges were within about 0.8 eV, as often high as low. MgO's was about 3 eV too low, and that of an oxide of Al and Ti 1.5 eV too high. So a change in the barrier for electrons between insulators was no better than predicting none.", "caveats": ["By our own rule, a cell is partly crystallised if its cations' strongest Bragg peak is over half a perfect crystal's. Glassy ones have 0.15 to 0.4 of it, and some lie between.", "The hybrid's gaps of these glasses can miss those of real films by about 2 eV either way. Silica's is 9.9 eV against a measured 8.9 (Afanas'ev and Stesmans, 2000), and MgO's barriers on GaN are 2.3 eV for holes and 0.1 for electrons, against a measured 1.2 and 2.8 (Supardan and colleagues, 2019)."], "against_photoemission": "This very pair wasn't compared. In the check's TiO₂ on GaN, the insulator's conduction edge over the channel's valence edge is 0.53 eV above one group's measured value, and the barrier for holes is 0.34 eV above one group's measured value. This design may miss by another amount.", "quench_ps": 13.8, "partly_crystallised": false, "strongest_bragg_peak_of_the_cations": 0.332, "barriers_ev": {"electrons": 0.924, "holes": 0.826}, "r2scan_gap_at_one_k_point_ev": 2.371, "largest_force_left_ev_angstrom": 0.079, "structure_from_learned_potential": {"lattice_angstrom": [[9.567, 5.524, 0.0], [-9.567, 5.524, 0.0], [0.0, 0.0, 45.658]], "sites_fractional": [["Ga", 0.9982, 0.4995, 0.6118], ["Ga", 0.1643, 0.8342, 0.6146], ["Ga", 0.9988, 0.9979, 0.6156], ["Ga", 0.1678, 0.3306, 0.6144], ["Ga", 0.3269, 0.6602, 0.6164], ["Ga", 0.335, 0.1669, 0.6158], ["Ga", 0.5026, 0.5004, 0.6151], ["Ga", 0.6644, 0.8326, 0.6145], ["Ga", 0.5005, 0.9996, 0.6144], ["Ga", 0.6664, 0.3302, 0.6121], ["Ga", 0.8271, 0.6614, 0.6145], ["Ga", 0.8321, 0.1627, 0.6147], ["N", 0.1668, 0.6692, 0.6003], ["N", 0.334, 0.0003, 0.6009], ["N", 0.1672, 0.163, 0.6009], ["N", 0.3337, 0.4981, 0.6011], ["N", 0.4943, 0.8289, 0.6019], ["N", 0.4991, 0.3327, 0.6003], ["N", 0.6643, 0.6673, 0.6], ["N", 0.8329, 0.997, 0.6005], ["N", 0.6683, 0.1637, 0.5997], ["N", 0.831, 0.4985, 0.5993], ["N", 0.9945, 0.8297, 0.6012], ["N", 0.9997, 0.33, 0.6007], ["Ga", 0.1677, 0.6679, 0.5577], ["Ga", 0.3336, 0.0005, 0.558], ["Ga", 0.1669, 0.1659, 0.558], ["Ga", 0.3337, 0.5001, 0.5582], ["Ga", 0.499, 0.8324, 0.5584], ["Ga", 0.4991, 0.3333, 0.5577], ["Ga", 0.6663, 0.6667, 0.5577], ["Ga", 0.8336, 0.9994, 0.5578], ["Ga", 0.6672, 0.166, 0.5573], ["Ga", 0.8329, 0.5003, 0.557], ["Ga", 0.999, 0.8328, 0.5581], ["Ga", 0.9999, 0.3322, 0.5577], ["N", 0.0, 0.5, 0.5436], ["N", 0.1667, 0.8333, 0.5436], ["N", 0.0, 0.0, 0.5436], ["N", 0.1667, 0.3333, 0.5436], ["N", 0.3333, 0.6667, 0.5436], ["N", 0.3333, 0.1667, 0.5436], ["N", 0.5, 0.5, 0.5436], ["N", 0.6667, 0.8333, 0.5436], ["N", 0.5, 0.0, 0.5436], ["N", 0.6667, 0.3333, 0.5436], ["N", 0.8333, 0.6667, 0.5436], ["N", 0.8333, 0.1667, 0.5436], ["Ga", 0.0, 0.5, 0.5007], ["Ga", 0.1667, 0.8333, 0.5007], ["Ga", 0.0, 0.0, 0.5007], ["Ga", 0.1667, 0.3333, 0.5007], ["Ga", 0.3333, 0.6667, 0.5007], ["Ga", 0.3333, 0.1667, 0.5007], ["Ga", 0.5, 0.5, 0.5007], ["Ga", 0.6667, 0.8333, 0.5007], ["Ga", 0.5, 0.0, 0.5007], ["Ga", 0.6667, 0.3333, 0.5007], ["Ga", 0.8333, 0.6667, 0.5007], ["Ga", 0.8333, 0.1667, 0.5007], ["N", 0.1667, 0.6667, 0.4867], ["N", 0.3333, 1.0, 0.4867], ["N", 0.1667, 0.1667, 0.4867], ["N", 0.3333, 0.5, 0.4867], ["N", 0.5, 0.8333, 0.4867], ["N", 0.5, 0.3333, 0.4867], ["N", 0.6667, 0.6667, 0.4867], ["N", 0.8333, 1.0, 0.4867], ["N", 0.6667, 0.1667, 0.4867], ["N", 0.8333, 0.5, 0.4867], ["N", 0.0, 0.8333, 0.4867], ["N", 1.0, 0.3333, 0.4867], ["Ga", 0.1667, 0.6667, 0.4439], ["Ga", 0.3333, 1.0, 0.4439], ["Ga", 0.1667, 0.1667, 0.4439], ["Ga", 0.3333, 0.5, 0.4439], ["Ga", 0.5, 0.8333, 0.4439], ["Ga", 0.5, 0.3333, 0.4439], ["Ga", 0.6667, 0.6667, 0.4439], ["Ga", 0.8333, 1.0, 0.4439], ["Ga", 0.6667, 0.1667, 0.4439], ["Ga", 0.8333, 0.5, 0.4439], ["Ga", 0.0, 0.8333, 0.4439], ["Ga", 1.0, 0.3333, 0.4439], ["N", 0.0, 0.5, 0.4298], ["N", 0.1667, 0.8333, 0.4298], ["N", 0.0, 0.0, 0.4298], ["N", 0.1667, 0.3333, 0.4298], ["N", 0.3333, 0.6667, 0.4298], ["N", 0.3333, 0.1667, 0.4298], ["N", 0.5, 0.5, 0.4298], ["N", 0.6667, 0.8333, 0.4298], ["N", 0.5, 0.0, 0.4298], ["N", 0.6667, 0.3333, 0.4298], ["N", 0.8333, 0.6667, 0.4298], ["N", 0.8333, 0.1667, 0.4298], ["Ga", 0.0, 0.5, 0.387], ["Ga", 0.1667, 0.8333, 0.387], ["Ga", 0.0, 0.0, 0.387], ["Ga", 0.1667, 0.3333, 0.387], ["Ga", 0.3333, 0.6667, 0.387], ["Ga", 0.3333, 0.1667, 0.387], ["Ga", 0.5, 0.5, 0.387], ["Ga", 0.6667, 0.8333, 0.387], ["Ga", 0.5, 0.0, 0.387], ["Ga", 0.6667, 0.3333, 0.387], ["Ga", 0.8333, 0.6667, 0.387], ["Ga", 0.8333, 0.1667, 0.387], ["N", 0.1667, 0.6667, 0.373], ["N", 0.3333, 1.0, 0.373], ["N", 0.1667, 0.1667, 0.373], ["N", 0.3333, 0.5, 0.373], ["N", 0.5, 0.8333, 0.373], ["N", 0.5, 0.3333, 0.373], ["N", 0.6667, 0.6667, 0.373], ["N", 0.8333, 1.0, 0.373], ["N", 0.6667, 0.1667, 0.373], ["N", 0.8333, 0.5, 0.373], ["N", 0.0, 0.8333, 0.373], ["N", 1.0, 0.3333, 0.373], ["H", 0.3333, 1.0, 0.3506], ["H", 0.1667, 0.1667, 0.3506], ["H", 0.3333, 0.5, 0.3506], ["H", 0.5, 0.8333, 0.3506], ["H", 0.6667, 0.6667, 0.3506], ["H", 0.6667, 0.1667, 0.3506], ["H", 0.8333, 0.5, 0.3506], ["H", 0.0, 0.8333, 0.3506], ["H", 1.0, 0.3333, 0.3506], ["Ga", 0.9999, 0.506, 0.0005], ["Ga", 0.1682, 0.8424, 0.0001], ["Ga", 0.0009, 0.0076, 0.0017], ["Ga", 0.1683, 0.3395, 0.9995], ["Ga", 0.3323, 0.6711, 0.9984], ["Ga", 0.338, 0.1759, 0.9985], ["Ga", 0.503, 0.5081, 0.002], ["Ga", 0.6639, 0.8337, 0.9985], ["Ga", 0.5, 0.0048, 0.9969], ["Ga", 0.6693, 0.3404, 0.004], ["Ga", 0.8341, 0.672, 0.0011], ["Ga", 0.835, 0.1676, 0.0009], ["N", 0.1673, 0.674, 0.0135], ["N", 0.3369, 0.0085, 0.0132], ["N", 0.1702, 0.1742, 0.0133], ["N", 0.3329, 0.5048, 0.0135], ["N", 0.4981, 0.8373, 0.0127], ["N", 0.5003, 0.3389, 0.0152], ["N", 0.669, 0.6728, 0.0151], ["N", 0.8305, 0.9999, 0.0142], ["N", 0.6679, 0.1691, 0.0134], ["N", 0.8373, 0.5078, 0.0153], ["N", 0.0011, 0.8405, 0.0148], ["N", 0.0009, 0.3373, 0.014], ["Ga", 0.1673, 0.668, 0.0564], ["Ga", 0.3344, 0.0015, 0.0561], ["Ga", 0.168, 0.1681, 0.0566], ["Ga", 0.333, 0.5009, 0.0567], ["Ga", 0.4997, 0.834, 0.0558], ["Ga", 0.4991, 0.3335, 0.0574], ["Ga", 0.6673, 0.668, 0.0572], ["Ga", 0.8324, 0.9991, 0.057], ["Ga", 0.6662, 0.1655, 0.0567], ["Ga", 0.8346, 0.5017, 0.0576], ["Ga", 0.0004, 0.834, 0.0571], ["Ga", 0.0003, 0.334, 0.0568], ["N", 0.0, 0.5, 0.0709], ["N", 0.1667, 0.8333, 0.0709], ["N", 0.0, 0.0, 0.0709], ["N", 0.1667, 0.3333, 0.0709], ["N", 0.3333, 0.6667, 0.0709], ["N", 0.3333, 0.1667, 0.0709], ["N", 0.5, 0.5, 0.0709], ["N", 0.6667, 0.8333, 0.0709], ["N", 0.5, 0.0, 0.0709], ["N", 0.6667, 0.3333, 0.0709], ["N", 0.8333, 0.6667, 0.0709], ["N", 0.8333, 0.1667, 0.0709], ["Ga", 0.0, 0.5, 0.1138], ["Ga", 0.1667, 0.8333, 0.1138], ["Ga", 0.0, 0.0, 0.1138], ["Ga", 0.1667, 0.3333, 0.1138], ["Ga", 0.3333, 0.6667, 0.1138], ["Ga", 0.3333, 0.1667, 0.1138], ["Ga", 0.5, 0.5, 0.1138], ["Ga", 0.6667, 0.8333, 0.1138], ["Ga", 0.5, 0.0, 0.1138], ["Ga", 0.6667, 0.3333, 0.1138], ["Ga", 0.8333, 0.6667, 0.1138], ["Ga", 0.8333, 0.1667, 0.1138], ["N", 0.1667, 0.6667, 0.1278], ["N", 0.3333, 1.0, 0.1278], ["N", 0.1667, 0.1667, 0.1278], ["N", 0.3333, 0.5, 0.1278], ["N", 0.5, 0.8333, 0.1278], ["N", 0.5, 0.3333, 0.1278], ["N", 0.6667, 0.6667, 0.1278], ["N", 0.8333, 1.0, 0.1278], ["N", 0.6667, 0.1667, 0.1278], ["N", 0.8333, 0.5, 0.1278], ["N", 0.0, 0.8333, 0.1278], ["N", 1.0, 0.3333, 0.1278], ["Ga", 0.1667, 0.6667, 0.1706], ["Ga", 0.3333, 1.0, 0.1706], ["Ga", 0.1667, 0.1667, 0.1706], ["Ga", 0.3333, 0.5, 0.1706], ["Ga", 0.5, 0.8333, 0.1706], ["Ga", 0.5, 0.3333, 0.1706], ["Ga", 0.6667, 0.6667, 0.1706], ["Ga", 0.8333, 1.0, 0.1706], ["Ga", 0.6667, 0.1667, 0.1706], ["Ga", 0.8333, 0.5, 0.1706], ["Ga", 0.0, 0.8333, 0.1706], ["Ga", 1.0, 0.3333, 0.1706], ["N", 0.0, 0.5, 0.1847], ["N", 0.1667, 0.8333, 0.1847], ["N", 0.0, 0.0, 0.1847], ["N", 0.1667, 0.3333, 0.1847], ["N", 0.3333, 0.6667, 0.1847], ["N", 0.3333, 0.1667, 0.1847], ["N", 0.5, 0.5, 0.1847], ["N", 0.6667, 0.8333, 0.1847], ["N", 0.5, 0.0, 0.1847], ["N", 0.6667, 0.3333, 0.1847], ["N", 0.8333, 0.6667, 0.1847], ["N", 0.8333, 0.1667, 0.1847], ["Ga", 0.0, 0.5, 0.2275], ["Ga", 0.1667, 0.8333, 0.2275], ["Ga", 0.0, 0.0, 0.2275], ["Ga", 0.1667, 0.3333, 0.2275], ["Ga", 0.3333, 0.6667, 0.2275], ["Ga", 0.3333, 0.1667, 0.2275], ["Ga", 0.5, 0.5, 0.2275], ["Ga", 0.6667, 0.8333, 0.2275], ["Ga", 0.5, 0.0, 0.2275], ["Ga", 0.6667, 0.3333, 0.2275], ["Ga", 0.8333, 0.6667, 0.2275], ["Ga", 0.8333, 0.1667, 0.2275], ["N", 0.1667, 0.6667, 0.2416], ["N", 0.3333, 1.0, 0.2416], ["N", 0.1667, 0.1667, 0.2416], ["N", 0.3333, 0.5, 0.2416], ["N", 0.5, 0.8333, 0.2416], ["N", 0.5, 0.3333, 0.2416], ["N", 0.6667, 0.6667, 0.2416], ["N", 0.8333, 1.0, 0.2416], ["N", 0.6667, 0.1667, 0.2416], ["N", 0.8333, 0.5, 0.2416], ["N", 0.0, 0.8333, 0.2416], ["N", 1.0, 0.3333, 0.2416], ["H", 0.3333, 1.0, 0.2639], ["H", 0.1667, 0.1667, 0.2639], ["H", 0.3333, 0.5, 0.2639], ["H", 0.5, 0.8333, 0.2639], ["H", 0.6667, 0.6667, 0.2639], ["H", 0.6667, 0.1667, 0.2639], ["H", 0.8333, 0.5, 0.2639], ["H", 0.0, 0.8333, 0.2639], ["H", 1.0, 0.3333, 0.2639], ["O", 0.8358, 0.1321, 0.6551], ["O", 0.3487, 0.645, 0.8401], ["O", 0.1948, 0.0177, 0.7811], ["Ti", 0.1366, 0.9721, 0.6809], ["O", 0.6294, 0.1832, 0.8508], ["O", 0.8725, 0.7887, 0.8617], ["Y", 0.1232, 0.1398, 0.7527], ["Ti", 0.5411, 0.3718, 0.9432], ["O", 0.8616, 0.1028, 0.7067], ["Ti", 0.713, 0.4637, 0.6796], ["Y", 0.8621, 0.9008, 0.8177], ["O", 0.8481, 0.7018, 0.9611], ["Ti", 0.0043, 0.1889, 0.9372], ["Ti", 0.9466, 0.2665, 0.7949], ["O", 0.3613, 0.4796, 0.7935], ["O", 0.6193, 0.6985, 0.8293], ["O", 0.3789, 0.2404, 0.822], ["Ti", 0.991, 0.8617, 0.9442], ["Y", 0.2567, 0.6104, 0.7879], ["Ti", 0.9479, 0.6205, 0.7869], ["O", 0.3559, 0.1778, 0.6569], ["O", 0.5985, 0.4173, 0.8519], ["O", 0.0121, 0.2579, 0.7589], ["Ti", 0.603, 0.0046, 0.7833], ["O", 0.7583, 0.209, 0.7803], ["Ti", 0.0486, 0.1957, 0.8559], ["O", 0.9225, 0.2711, 0.8576], ["O", 0.901, 0.9398, 0.7634], ["O", 0.6585, 0.8316, 0.6554], ["O", 0.5542, 0.2313, 0.917], ["O", 0.5288, 0.0311, 0.6546], ["Y", 0.5296, 0.8768, 0.923], ["O", 0.0585, 0.4387, 0.8042], ["Ti", 0.9515, 0.635, 0.7206], ["O", 0.9051, 0.7302, 0.8095], ["O", 0.0546, 0.3623, 0.6981], ["O", 0.3315, 0.0186, 0.6993], ["O", 0.1368, 0.1447, 0.7026], ["O", 0.7159, 0.8407, 0.7075], ["O", 0.992, 0.5016, 0.6516], ["O", 0.1661, 0.3129, 0.655], ["O", 0.0082, 0.0279, 0.96], ["O", 0.0915, 0.0417, 0.8522], ["O", 0.1513, 0.3417, 0.9573], ["O", 0.0232, 0.5887, 0.8581], ["Y", 0.3277, 0.0299, 0.9265], ["Y", 0.8662, 0.291, 0.7284], ["Ti", 0.2765, 0.0921, 0.8442], ["O", 0.3666, 0.6274, 0.7467], ["O", 0.0894, 0.9168, 0.9085], ["O", 0.8312, 0.8346, 0.9178], ["Y", 0.421, 0.4656, 0.8373], ["O", 0.5476, 0.3335, 0.6983], ["Ti", 0.1234, 0.5319, 0.6768], ["O", 0.6539, 0.1437, 0.7015], ["O", 0.2975, 0.6433, 0.9583], ["O", 0.8007, 0.3992, 0.8894], ["O", 0.5655, 0.4239, 0.7758], ["O", 0.8951, 0.6948, 0.7539], ["O", 0.7042, 0.0853, 0.9033], ["O", 0.8464, 0.157, 0.96], ["Ti", 0.5224, 0.7531, 0.7294], ["Ti", 0.6483, 0.6738, 0.9322], ["O", 0.98, 0.3295, 0.9171], ["O", 0.1405, 0.726, 0.7952], ["Ti", 0.5801, 0.2763, 0.8764], ["O", 0.8209, 0.4687, 0.8085], ["O", 0.8443, 0.0054, 0.8626], ["O", 0.3781, 0.1521, 0.8784], ["O", 0.8508, 0.4586, 0.7008], ["Ti", 0.3074, 0.8485, 0.7124], ["O", 0.1554, 0.8661, 0.6539], ["Y", 0.6027, 0.2906, 0.8035], ["O", 0.4703, 0.8516, 0.7022], ["Y", 0.7643, 0.271, 0.9334], ["O", 0.6293, 0.6894, 0.7562], ["O", 0.3675, 0.2133, 0.9581], ["O", 0.0342, 0.8474, 0.7086], ["Y", 0.8248, 0.5851, 0.8488], ["O", 0.5468, 0.8957, 0.8656], ["O", 0.4966, 0.0092, 0.9567], ["Ti", 0.1442, 0.5098, 0.9393], ["O", 0.6597, 0.3177, 0.6526], ["O", 0.3302, 0.3395, 0.7387], ["O", 0.6364, 0.8074, 0.9589], ["O", 0.0015, 0.1522, 0.8144], ["O", 0.1385, 0.6747, 0.7031], ["Ti", 0.28, 0.9257, 0.7889], ["O", 0.6171, 0.932, 0.7507], ["Ti", 0.6971, 0.0162, 0.685], ["Y", 0.3588, 0.3623, 0.6891], ["O", 0.1559, 0.878, 0.9607], ["O", 0.4437, 0.8277, 0.7982], ["O", 0.4762, 0.0721, 0.7864], ["O", 0.0321, 0.1338, 0.9015], ["O", 0.2818, 0.6158, 0.6558], ["O", 0.5268, 0.5176, 0.9619], ["O", 0.9982, 0.4984, 0.9598], ["Ti", 0.4609, 0.486, 0.761], ["O", 0.9727, 0.5275, 0.7498], ["O", 0.4983, 0.5987, 0.7034], ["O", 0.2805, 0.9334, 0.8337], ["O", 0.518, 0.5108, 0.6557], ["O", 0.6818, 0.3695, 0.964], ["O", 0.6228, 0.4991, 0.9141], ["Ti", 0.5295, 0.7948, 0.8311], ["O", 0.1549, 0.5677, 0.9011], ["O", 0.6953, 0.9778, 0.816], ["O", 0.5396, 0.6917, 0.908], ["O", 0.3447, 0.8692, 0.9044], ["O", 0.0144, 0.0177, 0.6567], ["O", 0.7824, 0.6292, 0.6541], ["Ti", 0.8024, 0.7912, 0.7402], ["Ti", 0.9766, 0.4319, 0.8801], ["Ti", 0.6533, 0.6856, 0.6782], ["O", 0.2968, 0.8557, 0.7502], ["Ti", 0.7138, 0.0671, 0.8646], ["O", 0.2155, 0.3385, 0.8584], ["Y", 0.2501, 0.7477, 0.866], ["Ti", 0.016, 0.18, 0.6785], ["O", 0.76, 0.6296, 0.7066], ["Ti", 0.9463, 0.9282, 0.8864], ["Ti", 0.5039, 0.1566, 0.6774]]}, "structure_after_r2scan": {"lattice_angstrom": [[9.567, 5.524, 0.0], [-9.567, 5.524, 0.0], [0.0, 0.0, 45.658]], "sites_fractional": [["Ga", 0.9996, 0.4965, 0.6122], ["Ga", 0.1682, 0.8334, 0.6133], ["Ga", 0.0008, 0.997, 0.6151], ["Ga", 0.1695, 0.3305, 0.6152], ["Ga", 0.3301, 0.6609, 0.6147], ["Ga", 0.3344, 0.1644, 0.6162], ["Ga", 0.5042, 0.4974, 0.6147], ["Ga", 0.6653, 0.8317, 0.6139], ["Ga", 0.5038, 0.9986, 0.6153], ["Ga", 0.6676, 0.3282, 0.6129], ["Ga", 0.8341, 0.6601, 0.6131], ["Ga", 0.8345, 0.1622, 0.6137], ["N", 0.1667, 0.6662, 0.6], ["N", 0.3385, 0.0009, 0.6009], ["N", 0.1684, 0.1637, 0.6009], ["N", 0.3364, 0.4963, 0.6008], ["N", 0.4967, 0.8293, 0.6009], ["N", 0.5, 0.3301, 0.6006], ["N", 0.668, 0.6658, 0.6006], ["N", 0.8341, 0.9951, 0.6002], ["N", 0.6696, 0.163, 0.5999], ["N", 0.8329, 0.4937, 0.5988], ["N", 0.9986, 0.8303, 0.6004], ["N", 0.0022, 0.3283, 0.6002], ["Ga", 0.1671, 0.6671, 0.5575], ["Ga", 0.3348, 0.0011, 0.5581], ["Ga", 0.1673, 0.1666, 0.5582], ["Ga", 0.3337, 0.4992, 0.558], ["Ga", 0.4991, 0.833, 0.558], ["Ga", 0.4993, 0.3327, 0.5579], ["Ga", 0.6666, 0.6666, 0.5578], ["Ga", 0.8338, 0.9992, 0.5577], ["Ga", 0.6671, 0.166, 0.5575], ["Ga", 0.8332, 0.4991, 0.5568], ["Ga", 0.9996, 0.8333, 0.5577], ["Ga", 0.0005, 0.3322, 0.5576], ["N", 0.0, 0.5, 0.5436], ["N", 0.1667, 0.8333, 0.5436], ["N", 0.0, 0.0, 0.5436], ["N", 0.1667, 0.3333, 0.5436], ["N", 0.3333, 0.6667, 0.5436], ["N", 0.3333, 0.1667, 0.5436], ["N", 0.5, 0.5, 0.5436], ["N", 0.6667, 0.8333, 0.5436], ["N", 0.5, 0.0, 0.5436], ["N", 0.6667, 0.3333, 0.5436], ["N", 0.8333, 0.6667, 0.5436], ["N", 0.8333, 0.1667, 0.5436], ["Ga", 0.0, 0.5, 0.5007], ["Ga", 0.1667, 0.8333, 0.5007], ["Ga", 0.0, 0.0, 0.5007], ["Ga", 0.1667, 0.3333, 0.5007], ["Ga", 0.3333, 0.6667, 0.5007], ["Ga", 0.3333, 0.1667, 0.5007], ["Ga", 0.5, 0.5, 0.5007], ["Ga", 0.6667, 0.8333, 0.5007], ["Ga", 0.5, 0.0, 0.5007], ["Ga", 0.6667, 0.3333, 0.5007], ["Ga", 0.8333, 0.6667, 0.5007], ["Ga", 0.8333, 0.1667, 0.5007], ["N", 0.1667, 0.6667, 0.4867], ["N", 0.3333, 1.0, 0.4867], ["N", 0.1667, 0.1667, 0.4867], ["N", 0.3333, 0.5, 0.4867], ["N", 0.5, 0.8333, 0.4867], ["N", 0.5, 0.3333, 0.4867], ["N", 0.6667, 0.6667, 0.4867], ["N", 0.8333, 1.0, 0.4867], ["N", 0.6667, 0.1667, 0.4867], ["N", 0.8333, 0.5, 0.4867], ["N", 0.0, 0.8333, 0.4867], ["N", 1.0, 0.3333, 0.4867], ["Ga", 0.1667, 0.6667, 0.4439], ["Ga", 0.3333, 1.0, 0.4439], ["Ga", 0.1667, 0.1667, 0.4439], ["Ga", 0.3333, 0.5, 0.4439], ["Ga", 0.5, 0.8333, 0.4439], ["Ga", 0.5, 0.3333, 0.4439], ["Ga", 0.6667, 0.6667, 0.4439], ["Ga", 0.8333, 1.0, 0.4439], ["Ga", 0.6667, 0.1667, 0.4439], ["Ga", 0.8333, 0.5, 0.4439], ["Ga", 0.0, 0.8333, 0.4439], ["Ga", 1.0, 0.3333, 0.4439], ["N", 0.0, 0.5, 0.4298], ["N", 0.1667, 0.8333, 0.4298], ["N", 0.0, 0.0, 0.4298], ["N", 0.1667, 0.3333, 0.4298], ["N", 0.3333, 0.6667, 0.4298], ["N", 0.3333, 0.1667, 0.4298], ["N", 0.5, 0.5, 0.4298], ["N", 0.6667, 0.8333, 0.4298], ["N", 0.5, 0.0, 0.4298], ["N", 0.6667, 0.3333, 0.4298], ["N", 0.8333, 0.6667, 0.4298], ["N", 0.8333, 0.1667, 0.4298], ["Ga", 0.0, 0.5, 0.387], ["Ga", 0.1667, 0.8333, 0.387], ["Ga", 0.0, 0.0, 0.387], ["Ga", 0.1667, 0.3333, 0.387], ["Ga", 0.3333, 0.6667, 0.387], ["Ga", 0.3333, 0.1667, 0.387], ["Ga", 0.5, 0.5, 0.387], ["Ga", 0.6667, 0.8333, 0.387], ["Ga", 0.5, 0.0, 0.387], ["Ga", 0.6667, 0.3333, 0.387], ["Ga", 0.8333, 0.6667, 0.387], ["Ga", 0.8333, 0.1667, 0.387], ["N", 0.1667, 0.6667, 0.373], ["N", 0.3333, 1.0, 0.373], ["N", 0.1667, 0.1667, 0.373], ["N", 0.3333, 0.5, 0.373], ["N", 0.5, 0.8333, 0.373], ["N", 0.5, 0.3333, 0.373], ["N", 0.6667, 0.6667, 0.373], ["N", 0.8333, 1.0, 0.373], ["N", 0.6667, 0.1667, 0.373], ["N", 0.8333, 0.5, 0.373], ["N", 0.0, 0.8333, 0.373], ["N", 1.0, 0.3333, 0.373], ["H", 0.3333, 1.0, 0.3506], ["H", 0.1667, 0.1667, 0.3506], ["H", 0.3333, 0.5, 0.3506], ["H", 0.5, 0.8333, 0.3506], ["H", 0.6667, 0.6667, 0.3506], ["H", 0.6667, 0.1667, 0.3506], ["H", 0.8333, 0.5, 0.3506], ["H", 0.0, 0.8333, 0.3506], ["H", 1.0, 0.3333, 0.3506], ["Ga", 0.9991, 0.5055, 0.0011], ["Ga", 0.1653, 0.8408, 0.9999], ["Ga", 0.9989, 0.0056, 0.0016], ["Ga", 0.1655, 0.3367, 0.9995], ["Ga", 0.3303, 0.6695, 0.9984], ["Ga", 0.3356, 0.1742, 0.9984], ["Ga", 0.5007, 0.5052, 0.002], ["Ga", 0.6611, 0.8311, 0.9991], ["Ga", 0.4986, 0.0041, 0.9974], ["Ga", 0.6678, 0.3386, 0.0032], ["Ga", 0.8319, 0.6703, 0.0013], ["Ga", 0.8323, 0.1646, 0.0015], ["N", 0.1669, 0.6738, 0.0137], ["N", 0.3345, 0.0067, 0.013], ["N", 0.168, 0.1725, 0.0134], ["N", 0.3305, 0.503, 0.0133], ["N", 0.4957, 0.8361, 0.013], ["N", 0.4994, 0.3369, 0.0152], ["N", 0.6664, 0.67, 0.0153], ["N", 0.8287, 0.9971, 0.0146], ["N", 0.6664, 0.1682, 0.0138], ["N", 0.8349, 0.5056, 0.0151], ["N", 0.9992, 0.8388, 0.0149], ["N", 0.9989, 0.3356, 0.014], ["Ga", 0.1675, 0.6684, 0.0565], ["Ga", 0.3341, 0.0012, 0.056], ["Ga", 0.1677, 0.1678, 0.0566], ["Ga", 0.3326, 0.5006, 0.0565], ["Ga", 0.4992, 0.8338, 0.0559], ["Ga", 0.4991, 0.3333, 0.0573], ["Ga", 0.667, 0.6676, 0.0573], ["Ga", 0.8321, 0.9986, 0.0571], ["Ga", 0.6659, 0.1657, 0.0567], ["Ga", 0.834, 0.5013, 0.0575], ["Ga", 0.0002, 0.834, 0.0571], ["Ga", 0.0001, 0.3336, 0.0568], ["N", 0.0, 0.5, 0.0709], ["N", 0.1667, 0.8333, 0.0709], ["N", 0.0, 0.0, 0.0709], ["N", 0.1667, 0.3333, 0.0709], ["N", 0.3333, 0.6667, 0.0709], ["N", 0.3333, 0.1667, 0.0709], ["N", 0.5, 0.5, 0.0709], ["N", 0.6667, 0.8333, 0.0709], ["N", 0.5, 0.0, 0.0709], ["N", 0.6667, 0.3333, 0.0709], ["N", 0.8333, 0.6667, 0.0709], ["N", 0.8333, 0.1667, 0.0709], ["Ga", 0.0, 0.5, 0.1138], ["Ga", 0.1667, 0.8333, 0.1138], ["Ga", 0.0, 0.0, 0.1138], ["Ga", 0.1667, 0.3333, 0.1138], ["Ga", 0.3333, 0.6667, 0.1138], ["Ga", 0.3333, 0.1667, 0.1138], ["Ga", 0.5, 0.5, 0.1138], ["Ga", 0.6667, 0.8333, 0.1138], ["Ga", 0.5, 0.0, 0.1138], ["Ga", 0.6667, 0.3333, 0.1138], ["Ga", 0.8333, 0.6667, 0.1138], ["Ga", 0.8333, 0.1667, 0.1138], ["N", 0.1667, 0.6667, 0.1278], ["N", 0.3333, 1.0, 0.1278], ["N", 0.1667, 0.1667, 0.1278], ["N", 0.3333, 0.5, 0.1278], ["N", 0.5, 0.8333, 0.1278], ["N", 0.5, 0.3333, 0.1278], ["N", 0.6667, 0.6667, 0.1278], ["N", 0.8333, 1.0, 0.1278], ["N", 0.6667, 0.1667, 0.1278], ["N", 0.8333, 0.5, 0.1278], ["N", 0.0, 0.8333, 0.1278], ["N", 1.0, 0.3333, 0.1278], ["Ga", 0.1667, 0.6667, 0.1706], ["Ga", 0.3333, 1.0, 0.1706], ["Ga", 0.1667, 0.1667, 0.1706], ["Ga", 0.3333, 0.5, 0.1706], ["Ga", 0.5, 0.8333, 0.1706], ["Ga", 0.5, 0.3333, 0.1706], ["Ga", 0.6667, 0.6667, 0.1706], ["Ga", 0.8333, 1.0, 0.1706], ["Ga", 0.6667, 0.1667, 0.1706], ["Ga", 0.8333, 0.5, 0.1706], ["Ga", 0.0, 0.8333, 0.1706], ["Ga", 1.0, 0.3333, 0.1706], ["N", 0.0, 0.5, 0.1847], ["N", 0.1667, 0.8333, 0.1847], ["N", 0.0, 0.0, 0.1847], ["N", 0.1667, 0.3333, 0.1847], ["N", 0.3333, 0.6667, 0.1847], ["N", 0.3333, 0.1667, 0.1847], ["N", 0.5, 0.5, 0.1847], ["N", 0.6667, 0.8333, 0.1847], ["N", 0.5, 0.0, 0.1847], ["N", 0.6667, 0.3333, 0.1847], ["N", 0.8333, 0.6667, 0.1847], ["N", 0.8333, 0.1667, 0.1847], ["Ga", 0.0, 0.5, 0.2275], ["Ga", 0.1667, 0.8333, 0.2275], ["Ga", 0.0, 0.0, 0.2275], ["Ga", 0.1667, 0.3333, 0.2275], ["Ga", 0.3333, 0.6667, 0.2275], ["Ga", 0.3333, 0.1667, 0.2275], ["Ga", 0.5, 0.5, 0.2275], ["Ga", 0.6667, 0.8333, 0.2275], ["Ga", 0.5, 0.0, 0.2275], ["Ga", 0.6667, 0.3333, 0.2275], ["Ga", 0.8333, 0.6667, 0.2275], ["Ga", 0.8333, 0.1667, 0.2275], ["N", 0.1667, 0.6667, 0.2416], ["N", 0.3333, 1.0, 0.2416], ["N", 0.1667, 0.1667, 0.2416], ["N", 0.3333, 0.5, 0.2416], ["N", 0.5, 0.8333, 0.2416], ["N", 0.5, 0.3333, 0.2416], ["N", 0.6667, 0.6667, 0.2416], ["N", 0.8333, 1.0, 0.2416], ["N", 0.6667, 0.1667, 0.2416], ["N", 0.8333, 0.5, 0.2416], ["N", 0.0, 0.8333, 0.2416], ["N", 1.0, 0.3333, 0.2416], ["H", 0.3333, 1.0, 0.2639], ["H", 0.1667, 0.1667, 0.2639], ["H", 0.3333, 0.5, 0.2639], ["H", 0.5, 0.8333, 0.2639], ["H", 0.6667, 0.6667, 0.2639], ["H", 0.6667, 0.1667, 0.2639], ["H", 0.8333, 0.5, 0.2639], ["H", 0.0, 0.8333, 0.2639], ["H", 1.0, 0.3333, 0.2639], ["O", 0.8334, 0.1275, 0.654], ["O", 0.2952, 0.6122, 0.8379], ["O", 0.1585, 0.9915, 0.7802], ["Ti", 0.1548, 0.9794, 0.6781], ["O", 0.6028, 0.1491, 0.8492], ["O", 0.8291, 0.7619, 0.8631], ["Y", 0.0921, 0.1139, 0.752], ["Ti", 0.537, 0.3653, 0.9427], ["O", 0.8517, 0.085, 0.7048], ["Ti", 0.7087, 0.4764, 0.6768], ["Y", 0.8163, 0.8771, 0.8208], ["O", 0.8407, 0.6944, 0.9614], ["Ti", 0.9897, 0.1813, 0.9377], ["Ti", 0.9092, 0.2356, 0.7952], ["O", 0.2885, 0.4344, 0.7925], ["O", 0.5716, 0.6668, 0.8271], ["O", 0.3482, 0.203, 0.8211], ["Ti", 0.9805, 0.8549, 0.9443], ["Y", 0.1991, 0.5791, 0.7869], ["Ti", 0.9098, 0.6142, 0.7853], ["O", 0.3351, 0.1642, 0.6572], ["O", 0.5751, 0.3857, 0.8503], ["O", 0.9796, 0.2306, 0.7592], ["Ti", 0.5642, 0.9841, 0.7856], ["O", 0.7217, 0.1834, 0.7825], ["Ti", 0.0266, 0.1771, 0.8567], ["O", 0.928, 0.2752, 0.8602], ["O", 0.8743, 0.9164, 0.7571], ["O", 0.6462, 0.8328, 0.6546], ["O", 0.527, 0.2185, 0.9165], ["O", 0.5406, 0.0243, 0.6553], ["Y", 0.4826, 0.8352, 0.9277], ["O", 0.0127, 0.4055, 0.8057], ["Ti", 0.9718, 0.6179, 0.7213], ["O", 0.8624, 0.7153, 0.8083], ["O", 0.0439, 0.3414, 0.6996], ["O", 0.3383, 0.0258, 0.6996], ["O", 0.1292, 0.1324, 0.7026], ["O", 0.6663, 0.8281, 0.7082], ["O", 0.002, 0.4798, 0.6519], ["O", 0.1659, 0.3272, 0.6564], ["O", 0.0022, 0.0233, 0.9601], ["O", 0.052, 0.0108, 0.8526], ["O", 0.1413, 0.3368, 0.9574], ["O", 0.9908, 0.5762, 0.8627], ["Y", 0.309, 0.0235, 0.9257], ["Y", 0.8565, 0.2768, 0.7269], ["Ti", 0.2429, 0.0683, 0.8457], ["O", 0.3418, 0.6051, 0.7506], ["O", 0.068, 0.9043, 0.9078], ["O", 0.8151, 0.828, 0.9198], ["Y", 0.3967, 0.4295, 0.831], ["O", 0.536, 0.3209, 0.6989], ["Ti", 0.1408, 0.5091, 0.6744], ["O", 0.6484, 0.1355, 0.7023], ["O", 0.3008, 0.6464, 0.9577], ["O", 0.7619, 0.3587, 0.8888], ["O", 0.5156, 0.4223, 0.7871], ["O", 0.869, 0.6688, 0.7479], ["O", 0.649, 0.0394, 0.9027], ["O", 0.8326, 0.1387, 0.9611], ["Ti", 0.4851, 0.7467, 0.7312], ["Ti", 0.6377, 0.6644, 0.9331], ["O", 0.9499, 0.3145, 0.9201], ["O", 0.096, 0.7059, 0.7967], ["Ti", 0.5619, 0.2498, 0.8753], ["O", 0.7898, 0.4569, 0.8055], ["O", 0.8072, 0.9836, 0.8641], ["O", 0.3554, 0.1257, 0.878], ["O", 0.8361, 0.462, 0.7027], ["Ti", 0.2668, 0.8377, 0.7129], ["O", 0.1671, 0.867, 0.6524], ["Y", 0.5714, 0.2715, 0.8032], ["O", 0.4252, 0.8291, 0.7042], ["Y", 0.716, 0.2145, 0.9334], ["O", 0.5951, 0.6617, 0.7546], ["O", 0.3598, 0.2066, 0.9584], ["O", 0.0787, 0.8381, 0.7071], ["Y", 0.7971, 0.5642, 0.8484], ["O", 0.4869, 0.8495, 0.8648], ["O", 0.5024, 0.0131, 0.957], ["Ti", 0.1384, 0.5037, 0.9404], ["O", 0.6504, 0.3131, 0.6532], ["O", 0.3134, 0.321, 0.7392], ["O", 0.6215, 0.7941, 0.9603], ["O", 0.9584, 0.1209, 0.8159], ["O", 0.1387, 0.6418, 0.7017], ["Ti", 0.2446, 0.9023, 0.7897], ["O", 0.5826, 0.9121, 0.7532], ["Ti", 0.6844, 0.0047, 0.6802], ["Y", 0.3463, 0.3399, 0.6902], ["O", 0.1474, 0.8748, 0.9607], ["O", 0.3971, 0.8048, 0.7979], ["O", 0.4402, 0.0524, 0.7858], ["O", 0.0059, 0.1202, 0.9016], ["O", 0.2963, 0.6207, 0.6536], ["O", 0.5191, 0.5072, 0.9621], ["O", 0.0082, 0.513, 0.9609], ["Ti", 0.413, 0.4692, 0.763], ["O", 0.9847, 0.5183, 0.751], ["O", 0.4378, 0.5785, 0.7014], ["O", 0.2447, 0.9102, 0.8343], ["O", 0.5291, 0.5031, 0.6558], ["O", 0.6741, 0.3519, 0.9629], ["O", 0.6239, 0.4973, 0.9149], ["Ti", 0.4721, 0.7539, 0.8297], ["O", 0.1407, 0.546, 0.9016], ["O", 0.6491, 0.9466, 0.8183], ["O", 0.5234, 0.6761, 0.9095], ["O", 0.3127, 0.8493, 0.907], ["O", 0.02, 0.0169, 0.6558], ["O", 0.8163, 0.6099, 0.6517], ["Ti", 0.7618, 0.7618, 0.7374], ["Ti", 0.9507, 0.4142, 0.8835], ["Ti", 0.593, 0.6706, 0.6799], ["O", 0.2533, 0.825, 0.751], ["Ti", 0.6546, 0.0146, 0.8639], ["O", 0.2031, 0.2967, 0.8565], ["Y", 0.2214, 0.7299, 0.8678], ["Ti", 0.0051, 0.1686, 0.6797], ["O", 0.7108, 0.6286, 0.7008], ["Ti", 0.9159, 0.9086, 0.8866], ["Ti", 0.5126, 0.159, 0.6813]]}, "definitions": "The barrier for holes is the channel's valence edge less the insulator's, and that for electrons is the insulator's conduction edge less the channel's. By our own rule, the glass's valence edge passes over one filled level for every 20 anions, which in oxides usually puts it 0.2 to 0.7 eV under the highest, and with nitrogen can put it further. Its conduction edge passes over up to as many empty levels that are spread over fewer than ten atoms.", "run_times": ["r²SCAN and HSE06 on the channel's crystal (4 atoms): 11 s on 16 vCPUs (Intel Xeon).", "melt, quench and vibrations of the glass with PET-MAD, 6 runs (97 atoms): 1,514 to 4,468 s each on 4 vCPUs (AMD EPYC).", "r²SCAN relaxation of the glass in the DFT code, 6 runs (97 atoms): 209 to 408 s each on 16 vCPUs (AMD EPYC).", "levels of the glass in the DFT code, once with HSE06 and twice with dielectric-dependent PBE0, 6 runs (97 atoms): 216 to 552 s each on 16 vCPUs (AMD EPYC, Intel Xeon).", "melt and quench of the insulator on the channel with PET-MAD, 10 runs (291 atoms): 898 to 1,803 s each on 16 vCPUs (AMD EPYC, Intel Xeon).", "r²SCAN relaxation of the stack in the DFT code, 10 runs (381 atoms): 363 to 919 s each on 16 vCPUs (AMD EPYC, Intel Xeon)."]}